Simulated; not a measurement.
{"formula": "La3RhTe2", "space_group": "I4/mmm", "property": "band gap", "method": {"name": "HSE06, without phonons or spin–orbit coupling", "program": "dft", "known_error": "In our tests HSE06 closed several narrow gaps, of up to 0.3 eV, and an optical one of 0.75 eV. A zero can also be false where the real crystal has a lower symmetry."}, "notes": ["The calculation keeps the crystal's symmetry, so it could miss a gap that needs orbitals or charges to order, or atoms to pair."], "values": {"band_gap_eV": 0.0, "band_gap_with_spin_orbit_eV": null}, "structure": {"cell": {"a": 4.524, "c": 18.672}, "sites": [["La", "2a", 0, 0, 0], ["La", "4e", 0, 0, 0.3579], ["Rh", "2b", 0, 0, 0.5], ["Te", "4e", 0, 0, 0.1747]], "relaxed_in": "r²SCAN+rVV10", "starting_structure": "a calculated one from the Alexandria database"}, "ground_state": {"method": "r²SCAN+rVV10", "program": "dft", "energy_above_hull_meV_per_atom": 61, "band_gap_eV": 0.0, "band_gap_with_spin_orbit_eV": 0.0, "magnetic_order": "none"}, "notes_on_the_results": {"notes": ["HSE06 with spin–orbit coupling wasn't run, since so plain a metal would have no gap with it either."]}, "run_times": {"this_property": ["HSE06 single point with band energies (6 atoms, 72 k-points, bands at 5 k-points): 18 s on 16 vCPUs (AMD EPYC).", "HSE06 single point (6 atoms, 72 k-points): 11 s on 16 vCPUs (AMD EPYC).", "Together these used 7.7 vCPU-minutes."]}}